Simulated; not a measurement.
{"formula": "Cd6NiO8", "space_group": "Fm-3m", "property": "electric field gradients and quadrupole couplings", "method": {"name": "r²SCAN+U (U = 2.4 eV on Ni)", "program": "dft", "known_error": "In our tests on 74 crystals, none a known magnet or with a U, 83 quadrupole couplings lay typically 10% from the measured ones, but small ones can be far off, and in four salts with nearly degenerate d orbitals Fe's Mössbauer splittings were mostly 1.6 to 3 times too large."}, "notes": ["The gradients are for atoms at rest. Vzz is the tensor's principal value of largest size. A coupling is the size of eQVzz/h, for the isotope's tabulated quadrupole moment Q (Stone, IAEA, INDC(NDS)-0833, 2021). A site's number counts its element's sites in the structure's order.", "The remaining notes are on the crystal's structure and ground state.", "In a compound of low-spin Fe, Co or Ni without moments, the gap in r²SCAN+U can be too wide as well as too narrow."], "values": {"sites": {"Cd": {"Vzz_1e21_V_per_m2": 8.63, "asymmetry": 0.48}, "Ni": {"Vzz_1e21_V_per_m2": 0.0}, "O1": {"Vzz_1e21_V_per_m2": 0.0}, "O2": {"Vzz_1e21_V_per_m2": 8.28, "asymmetry": 0.0, "Vzz_axis": "along ⟨100⟩ (towards a neighbouring Ni)", "isotope": "17O", "quadrupole_coupling_size_MHz": 5.12, "highest_NQR_line_MHz": 1.54}}}, "structure": {"cell": {"a": 9.232}, "sites": [["Cd", "24d", 0, 0.25, 0.25], ["Ni", "4a", 0, 0, 0], ["O", "8c", 0.25, 0.25, 0.25], ["O", "24e", 0.2068, 0, 0]], "relaxed_in": "r²SCAN+U (U = 2.4 eV on Ni)", "starting_structure": "a calculated one from the Open Quantum Materials Database"}, "ground_state": {"method": "r²SCAN+U", "program": "dft", "energy_above_hull_meV_per_atom": 26, "magnetic_order": "none"}, "notes_on_the_results": {"notes": ["By Löwdin's projections, O2's p orbital along the axis of Vzz holds 1.56 electrons, and the two across it 1.80 each on average. These counts move charge from anions to cations, so they compare only between sites with like neighbours, and to about 0.03 electron. In our tests such counts followed large changes of a gradient, but not always those of about 10%."]}, "run_times": {"this_property": ["r²SCAN+U single point with electric field gradients (15 atoms, 6×6×6 k-mesh): 14 s on 4 vCPUs (Intel Xeon).", "r²SCAN+U single point (15 atoms, 6×6×6 k-mesh): 22 s on 4 vCPUs (Intel Xeon).", "Together these used 2.4 vCPU-minutes."]}}